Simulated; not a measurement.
{"fragment": "Rh(acac)(cod)", "formula": "RhC13H19O2", "covered_by": "NH*, 9 in the cell, or 5.7 a nm²", "abbreviations": {"acac": "acetylacetonate, C5H7O2", "cod": "1,5-cyclooctadiene, C8H12"}, "face": "Rh(111)", "about": "Part of a network of reactions for the thermal atomic layer deposition of Rh on itself. The slab was cut from the crystal at rev-vdW-DF2's lattice (a = 3.811 Å), and is 6.6 Å thick, with its lowest 50% of atoms held. In rev-vdW-DF2's tests of this slab with Cl, CO and an adatom, a finer k-mesh than the energies' moved an energy of adsorption by up to 0.01 eV (0.6%), a wider cell (where the site was the same) by 0.04 eV (2.1%), and more held layers by 0.06 eV (3.0%), where the percentages are of those energies' mean size. The clean slab has no moment in rev-vdW-DF2, but r²SCAN+rVV10 has a magnetic state that is 3 meV an atom lower, which isn't used.", "method": "Plane-wave PAW DFT in our DFT code. rev-vdW-DF2 made the structures and vibrations, from starts that learned potentials proposed, and r²SCAN+rVV10, optB88-vdW and RPBE are single points on those structures. optB88-vdW is close kin to rev-vdW-DF2, so their agreement shows little. RPBE has no dispersion, so it binds large fragments too weakly, to the slab and to each other. A star marks what is adsorbed. Energies are electronic, with no zero-point energy unless they say so. PET-MAD ran with D3 dispersion. The slab is Rh100, with its lowest 50 atoms held, in a cell of 1.57 nm² by 27.5 Å, with a dipole correction. Its k-mesh is 2×2 shifted for structures and 3×3 for energies, which are extrapolated from a Gaussian smearing of 0.2 eV. Each energy had a search for lower electronic states. rev-vdW-DF2's also tested for a magnet, and the other methods have spin only where it found one. In a bond or a structure the slab's atoms are marked (s) and the layer's (l), and z is from the slab's highest atom under the layer alone. Atoms count as bonded within 1.22 times the sum of their covalent radii plus 0.1 Å, and hollows of different stacking aren't told apart. Wavenumbers are with the slab held still, so by the reduced mass the stretch of a bond to one of its atoms is too low, by up to about half where that atom is much the lighter. The layer is held still too, so the stretch of a heavy atom's bond to one of its light atoms can be several times too low. The layer's copies are spectators, and whatever the equation names is added to them. Every structure has that same count, which stay whole on the slab but are arranged anew, and its energy is taken against the layer alone, as its own search arranged it, which needn't be the lowest way. What is added can squeeze the spectators into the rest of a small cell, which can cost more than on a wide face at this coverage. Only a metal atom that is added, bare or in a complex, may bond to spectators, and not if one of its ligands is their like. Any other bond to one counts as another species, and so as another step. Whether such a layer would form, or last at a process's temperature, isn't tested here.", "the_layer_alone_in_rev-vdW-DF2": {"copies_by_their_bonds": {"N to 3 Rh": 9}}, "known_errors": ["Against 9 binding energies of H, O and small molecules on Ru, Rh and Ir, derived from measurements, the mean absolute error was 0.33 eV (29% of the mean size) in rev-vdW-DF2, 0.49 (43%) in r²SCAN+rVV10, 0.33 (29%) in optB88-vdW and 0.29 (25%) in RPBE. In rev-vdW-DF2, all of them were too strong. RPBE's error is mostly that of NH₃ and two alkanes, which it binds too weakly or not at all. In rev-vdW-DF2, 7 differences between them of over 0.2 eV (0.61 on average) were 25% off, and 100% had the right sign. So rev-vdW-DF2 missed our pass mark (0.2 eV and 25%, with differences under 50% off and 85% right in sign). Trends between faces are barely tested. No measured case had a halogen, a precursor or a large ligand, or was on Mo or a compound.", "In all 26 whole reactions that were checked against tabulated enthalpies (of metal halides, carbonyls and RuO₄), all four methods put the way from the gaseous precursor to the film too far uphill, by a mean 1.6 to 1.9 eV a molecule (47% to 57% of the mean size). Their spread doesn't show this error, and how it's shared among the steps is unknown.", "That check is of clean faces. Among spectators only two values were checked, water's binding among O on Ru and CO's barrier to burning among O on Rh (with 0.44 of a layer, against the measured 0.5), and the mean absolute error was 0.18 eV (20% of the mean size) in rev-vdW-DF2, 0.33 (37%) in r²SCAN+rVV10, 0.18 (21%) in optB88-vdW and 0.27 (30%) in RPBE. These are too few for a pass.", "A lower arrangement may exist. A fragment that is no step's reactant has seldom had such a start.", "Of 161 random states and tops on covered faces, a search twice as long from another seed found one lower by over 0.1 eV for 29 (18%), by 1.12 eV at most, and only a higher one for 25. It found one for 1 of the 2 that had none.", "In 14 random cases with no spin in the narrower cells, VASP's r²SCAN+rVV10 gave the saddles' heights over their two ends within 0.008 eV of this program's on average (1.0% of their mean size), and 0.04 eV at worst."], "search": "The learned potential PET-MAD relaxed 56 starts, and then 72 changes to the lowest. The starts brought the free molecule down onto the layer or into a hole in it, or took its poses from the clean face, so a lower form may lie behind a barrier. Some were set aside, as two spectators came within bonding distance (1 start). Another learned potential relaxed the lowest again. DFT relaxed 4 of the proposed structures.", "reaction": "Rh(acac)(cod)(g) → Rh(acac)(cod)*", "its_energy_eV": {"covered": {"rev-vdW-DF2": -1.29, "r²SCAN+rVV10": -1.57, "optB88-vdW": -1.59, "RPBE": 0.49, "range": "2.08 eV, 168% of their mean size (0.30 eV without RPBE)", "signs": "differ, but only by RPBE's"}, "clean": {"rev-vdW-DF2": -2.69, "r²SCAN+rVV10": -3.38, "optB88-vdW": -2.74, "RPBE": 0.5}}, "rise_from_the_clean_face_eV": {"rev-vdW-DF2": 1.39, "r²SCAN+rVV10": 1.8, "optB88-vdW": 1.15, "RPBE": -0.02, "range": "1.82 eV, 167% of their mean size (0.65 eV without RPBE)", "signs": "too near zero to tell"}, "in_rev-vdW-DF2": {"bonded": "it lies clear of the slab", "bonded_on_the_clean_face": "Rh to 2 Rh; C to 1 Rh (×3); O to 1 Rh (×2)", "bonds_to_the_slab_Å": "none, and the nearest contact is 2.87 Å", "own_bonds_Å": {"C2–C6": 1.5, "Rh1–O7": 2.04, "C6–O7": 1.28, "C6–C8": 1.41, "C8–C10": 1.41, "C10–C11": 1.51, "Rh1–O15": 2.05, "C10–O15": 1.29, "Rh1–C16": 2.13, "Rh1–C18": 2.11, "C16–C18": 1.41, "C18–C20": 1.51, "C20–C23": 1.54, "Rh1–C26": 2.12, "C23–C26": 1.52, "Rh1–C28": 2.12, "C26–C28": 1.41, "C28–C30": 1.51, "C16–C33": 1.52, "C30–C33": 1.54}, "bader_charge_e": -0.04, "bader_charges_e": {"Rh1": 0.67, "C2": -0.01, "C6": 0.75, "O7": -1.1, "C8": -0.06, "C10": 0.75, "C11": -0.0, "O15": -1.1, "C16": -0.08, "C18": -0.07, "C20": 0.06, "C23": 0.05, "C26": -0.08, "C28": -0.07, "C30": 0.03, "C33": 0.03}, "work_function_eV": {"the_layer_alone": 3.68, "with_it": 3.7}, "wavenumbers_cm-1": "24 32 43 52 56 65 80 90 121 150 154 163 165 170 183 185 207 259 273 278 284 346 384 390 418 435 467 482 507 531 576 612 642 678 679 690 765 769 792 812 828 860 872 884 921 927 952 966 974 983 998 999 1005 1010 1014 1059 1074 1146 1160 1170 1185 1200 1215 1225 1253 1284 1288 1314 1321 1334 1338 1349 1353 1385 1405 1409 1421 1423 1425 1433 1435 1457 1465 1474 1507 1530 2858 2871 2882 2893 2896 2910 2945 2952 2956 2984 2985 2989 2994 3000 3023 3025 3030 3036 3086", "to_the_nearest_spectators_Å": ["H9–H(l) 2.09", "Rh1–H(l) 2.20", "H34–H(l) 2.38"], "structure_Å": "Rh1 0.00 0.00 4.37; C2 3.34 2.64 3.65; H3 3.49 3.69 3.93; H4 4.02 2.00 4.24; H5 3.61 2.52 2.58; C6 1.92 2.18 3.84; O7 1.78 0.91 3.96; C8 0.88 3.13 3.85; H9 1.17 4.17 3.74; C10 -0.50 2.88 3.93; C11 -1.45 4.03 3.75; H12 -2.37 3.86 4.32; H13 -1.00 4.99 4.04; H14 -1.73 4.11 2.67; O15 -1.05 1.74 4.14; C16 0.83 -1.92 3.97; H17 1.59 -1.76 3.19; C18 1.14 -1.52 5.28; H19 2.14 -1.09 5.45; C20 0.44 -2.00 6.54; H21 0.79 -3.02 6.82; H22 0.74 -1.34 7.36; C23 -1.10 -1.99 6.41; H24 -1.46 -2.95 6.02; H25 -1.54 -1.87 7.40; C26 -1.58 -0.86 5.50; H27 -2.08 -0.02 5.99; C28 -1.83 -1.05 4.12; H29 -2.52 -0.35 3.64; C30 -1.61 -2.35 3.39; H31 -2.41 -3.07 3.63; H32 -1.71 -2.14 2.30; C33 -0.22 -2.97 3.63; H34 0.09 -3.49 2.71; H35 -0.26 -3.72 4.43; H(l) 2.40 4.82 2.18; H(l) -0.20 0.10 2.18; H(l) -1.52 -5.15 2.15"}, "notes": ["Rh(acac)(cod)* is bound differently on the clean face (Rh to 2 Rh; C to 1 Rh (×3); O to 1 Rh (×2)), so the two faces' values are of unlike states."], "run_times": ["a search for a fragment's layers with the learned potential PET-MAD (162 atoms): 2,649 s on 16 vCPUs (AMD EPYC).", "anneals by molecular dynamics, and relaxations with a learned potential, and not DFT (118 atoms): 111 s on one shared H100.", "relaxations with a learned potential, and not DFT, 2 runs (118 to 153 atoms): 1 to 2 s each on one shared H100.", "rev-vdW-DF2 relaxation of a slab in our DFT code, 8 runs (118 to 153 atoms): 83 to 3,944 s each on 16 vCPUs (AMD EPYC, Intel Xeon).", "rev-vdW-DF2 single point on a slab in our DFT code, with a search for lower electronic states, 3 runs (118 atoms): 78 to 1,152 s each on 16 vCPUs (AMD EPYC).", "a search for a fragment's poses with the learned potential PET-MAD (135 atoms): 2,110 s on 16 vCPUs (AMD EPYC).", "a search for a fragment's poses among spectators with the learned potential PET-MAD (153 atoms): 1,840 s on 16 vCPUs (AMD EPYC).", "r²SCAN+rVV10 single point on a slab in our DFT code, with a search for lower electronic states, 3 runs (118 to 153 atoms): 411 to 1,364 s each on 16 vCPUs (AMD EPYC, Intel Xeon).", "optB88-vdW single point on a slab in our DFT code, with a search for lower electronic states, 3 runs (118 to 153 atoms): 117 to 195 s each on 16 vCPUs (AMD EPYC, Intel Xeon).", "RPBE single point on a slab in our DFT code, with a search for lower electronic states, 3 runs (118 to 153 atoms): 116 to 219 s each on 16 vCPUs (AMD EPYC, Intel Xeon).", "a run of our DFT code that needed more memory, 2 runs (153 atoms): 543 to 752 s each on 16 vCPUs (AMD EPYC, Intel Xeon).", "rev-vdW-DF2 single point on a slab in our DFT code, with a search for lower electronic states, 2 runs (153 atoms): 579 to 1,412 s each on 32 vCPUs (AMD EPYC, Intel Xeon).", "rev-vdW-DF2 force constants of an adsorbate by finite differences in our DFT code, 6 runs (153 atoms): 1,743 to 3,449 s each on 16 vCPUs (AMD EPYC, Intel Xeon).", "rev-vdW-DF2 relaxation with a molecule's height held in our DFT code, with the learned potential PET-MAD choosing the steps (153 atoms): 792 s on 16 vCPUs (AMD EPYC)."]}